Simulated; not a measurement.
{"material": "Pt(001) on LiTaO₃(11−20) (lithium niobate structure)", "family": "metal films on oxides and halides", "design": {"metal": "Pt(001)", "substrate": "LiTaO3(11-20)"}, "interface": "Pt(001) on LiTaO₃(11−20) (lithium niobate structure)", "metal_structure": "fcc", "model": "A clean film on a clean face, at 0 K. It is strained to a common cell with at least six of its atoms to a layer, and never to a smaller one or a multiple of that, even where the two lattices match, so it usually meets the face at many different sites. The work of adhesion is the work to part them, or twice the metal's surface energy if that is less. The contact angle follows from it by the Young–Dupré equation.", "method": "r²SCAN+rVV10 with PAW, in the DFT code. The learned potential PET-MAD searched for the face's reconstruction and the film's placing, and DFT relaxed the lowest that it found, with the ceramic's lower half held and the film's outer layers rigid. There is no dipole correction. The search had left different reconstructions on the slab's top and its underside, and the film was laid on each. The first is the top's, and the second is the underside's, copied to the top. The work is counted from the more stable interface, which is the first, to the lower of the two bare slabs and of the two free films. The structures, the distances and the work before the sides relax are that interface's. The ceramic's surface energy is that of a slab with the lower of those two reconstructions on both sides, by r²SCAN+rVV10, with its own PAW datasets and a smooth cutoff centred on 540 eV. Each material's crystal, the ceramic's surface energy and the metal's were calculated once beforehand, and aren't among this design's timed runs. The crystals are from the DFT code, and a surface energy whose method isn't given above is from the DFT code.", "check_against_measurements": {"summary": "The work of adhesion was compared with published wetting, mostly read at second hand (Harding 1970, Ogino 1973, Li 1992, Gladkikh 2015, and others). Nearly all is of liquid drops, whose works were divided by 0.78, the median ratio of the liquids' measured tensions to the calculated surface energies. On 46 pairs, changes were 0.73 J/m² off, against 0.84 for predicting none, but changes of substrate alone were no better than predicting none, and Fe, Co and Ni on silica came out about 1 J/m² too low. So the least change is supported only for a change of metal. A single contact angle, fitted to all pairs, does better, at 0.60. Pairs that reacted in the laboratory were left out, though some are allowed here, such as Ti on MgO. The angle was not scored, and the height and the barrier are unchecked. Three pairs that were found later, on Y₂O₃ and BaTiO₃, were missed by 0.4 to 0.6 J/m², and leave those figures nearly as they are. Only 16 of the listed crystals were compared, so the rest are unchecked, as are films of Sb, Bi and compounds.", "properties": {"work of adhesion": {"bar": "missed, with an error in a change of 0.73 J/m² where at most 0.45 was allowed, and 73% of signs right where 80% were needed", "least_change_taken_as_resolved": "0.8 J/m²"}}, "failed": {"a work of adhesion's change between two substrates": "an error in a change of 0.68 J/m², against a bar of 0.45 and 0.60 for predicting no change"}}, "warnings": ["There is no Hubbard U, and no spin unless the metal is a magnet, so electrons that pass to the oxide's cations are poorly described."], "caution": "Some of these results are doubtful; see the notes after them.", "work_of_adhesion_J_per_m2": 1.12, "work_to_part_J_per_m2": 1.12, "work_to_part_before_sides_relax_J_per_m2": 2.33, "work_to_part_by_PET_MAD_J_per_m2": null, "given_back_as_sides_relax_J_per_m2": null, "contact_angle_degrees": 123, "metal_surface_energy_J_per_m2": 2.5, "ceramic_surface_energy_mean_of_both_faces_J_per_m2": 1.48, "first_layer_above_highest_ceramic_atom_angstrom": 1.63, "first_layer_to_nearest_ceramic_atom": {"Pt–O": {"least_angstrom": 2.04, "mean_angstrom": 2.46, "film_atoms": 11, "film_atoms_near_the_least": 7, "near_means_within_angstrom": 0.35}, "Pt–Li": {"least_angstrom": 2.84, "mean_angstrom": 3.22, "film_atoms": 11, "film_atoms_near_the_least": 7, "near_means_within_angstrom": 0.35}, "Pt–Ta": {"least_angstrom": 2.55, "mean_angstrom": 3.25, "film_atoms": 11, "film_atoms_near_the_least": 3, "near_means_within_angstrom": 0.35}}, "in_the_top_angstrom_of_a_cell_of_the_bare_face": "3 O, 2 Li and 1 Ta, for the reconstruction under the film", "area_angstrom2": 81.3, "film_principal_strains": [0.0132, -0.0534], "angle_as_laid_between_film_shortest_in_plane_bond_and_face_shortest_repeat_degrees": 14.9, "k_mesh": [3, 3, 1], "electron_barrier_with_HSE06_edges_eV": 2.01, "ceramic_HSE06_gap_on_its_mesh_eV": 5.5, "barrier_range_over_the_middle_atoms_eV": 0.71, "barrier_definition": "The bulk's HSE06 conduction edge, lined up on the electrostatic potential at the slab's middle atoms, less the slab's r²SCAN+rVV10 Fermi level. The range is the span of those atoms' line-ups. That span is between single sites of a thin, relaxed slab, and isn't the mean's error. In 173 test designs the innermost atoms alone moved the mean by at most about 0.25 eV.", "crystals": ["LiTaO₃ is indexed in R3c, with a = 5.116 Å, c = 13.763 Å, as DFT relaxed it. It started from the Crystallography Open Database's entry 2101846, which PET-MAD relaxed first."], "structure_relaxed_by_PET_MAD": {"cell_angstrom": [[-6.998, 5.435, 0.0], [-7.961, -5.435, 0.0], [0.0, 0.0, 29.263]], "elements": ["O", "O", "O", "O", "O", "O", "Li", "Li", "Li", "Li", "Ta", "Ta", "Ta", "Ta", "O", "O", "O", "O", "O", "O", "O", "O", "O", "O", "O", "O", "Li", "Li", "Li", "Li", "Ta", "Ta", "Ta", "Ta", "O", "O", "O", "O", "O", "O", "O", "O", "O", "O", "O", "O", "Li", "Li", "Li", "Li", "Ta", "Ta", "Ta", "Ta", "O", "O", "O", "O", "O", "O", "O", "O", "O", "O", "O", "O", "Li", "Li", "Li", "Li", "Ta", "Ta", "Ta", "Ta", "O", "O", "O", "O", "O", "O", "Pt", "Pt", "Pt", "Pt", "Pt", "Pt", "Pt", "Pt", "Pt", "Pt", "Pt", "Pt", "Pt", "Pt", "Pt", "Pt", "Pt", "Pt", "Pt", "Pt", "Pt", "Pt", "Pt", "Pt", "Pt", "Pt", "Pt", "Pt", "Pt", "Pt", "Pt", "Pt", "Pt", "Pt", "Pt", "Pt", "Pt", "Pt", "Pt", "Pt", "Pt", "Pt", "Pt", "Pt"], "positions_angstrom": [[-5.466, 0.146, 5.868], [-12.945, 0.146, 5.868], [-8.052, -0.55, 6.548], [-7.571, 4.885, 6.548], [-7.205, 2.365, 6.185], [-7.687, -3.07, 6.185], [-6.702, -1.518, 5.5], [-6.221, 3.917, 5.5], [-11.514, -0.266, 7.16], [-4.035, -0.266, 7.16], [-8.926, -2.094, 7.436], [-8.445, 3.341, 7.436], [-6.665, 0.72, 7.097], [-7.146, -4.715, 7.097], [-10.702, -1.953, 7.128], [-3.223, -1.953, 7.128], [-13.277, -0.723, 8.332], [-5.798, -0.723, 8.332], [-8.872, -3.904, 8.319], [-8.391, 1.531, 8.319], [-8.604, -1.261, 9.078], [-8.123, 4.174, 9.078], [-5.748, 1.802, 8.541], [-6.229, -3.633, 8.541], [-3.409, 0.478, 9.152], [-10.888, 0.478, 9.152], [-4.297, 3.025, 8.436], [-4.778, -2.41, 8.436], [-7.641, -2.754, 9.97], [-7.16, 2.681, 9.97], [-5.335, 0.293, 9.916], [-12.814, 0.293, 9.916], [-1.669, 0.529, 9.919], [-9.148, 0.529, 9.919], [-7.137, 0.518, 10.551], [-7.619, -4.917, 10.551], [-9.756, -3.256, 10.812], [-9.275, 2.178, 10.812], [-12.424, -1.308, 10.878], [-4.909, -1.338, 10.796], [-4.659, 1.393, 11.48], [-12.14, 1.408, 11.463], [-9.512, -0.512, 11.542], [-2.009, -0.507, 11.525], [-6.881, 3.155, 11.849], [-7.384, -2.249, 11.832], [-7.569, 0.042, 12.428], [-7.15, 5.435, 12.41], [-11.168, -0.057, 12.436], [-3.626, -0.04, 12.456], [-9.321, -2.285, 12.49], [-8.797, 3.118, 12.536], [-5.064, 2.98, 12.426], [-5.528, -2.392, 12.322], [-11.142, -2.107, 13.096], [-3.655, -2.147, 13.034], [-13.368, -0.528, 13.305], [-5.864, -0.531, 13.298], [-9.033, -3.941, 13.445], [-8.49, 1.462, 13.427], [-8.663, -1.218, 14.074], [-8.176, 4.259, 14.05], [-5.387, 2.178, 14.176], [-5.924, -3.167, 14.072], [-3.434, 0.309, 14.385], [-10.954, 0.438, 14.439], [-11.675, -2.403, 15.053], [-10.885, 2.87, 14.912], [-7.415, -2.388, 15.125], [-7.349, 2.836, 15.182], [-5.301, 0.214, 14.908], [-12.872, 0.446, 14.786], [-1.632, 0.56, 15.116], [-9.088, 0.398, 15.159], [-7.126, 0.599, 15.599], [-7.651, -4.376, 15.544], [-10.257, -3.329, 15.94], [-9.268, 2.251, 15.673], [-12.847, -1.047, 16.004], [-5.084, -1.4, 15.843], [-14.301, 3.975, 17.898], [-11.74, 3.029, 17.666], [-9.069, 2.206, 17.694], [-13.372, 6.474, 17.603], [-17.962, 2.69, 17.805], [-14.601, 1.356, 17.626], [-12.125, 0.387, 17.519], [-16.687, 4.989, 17.514], [-10.804, 5.564, 17.828], [-16.258, -0.702, 17.544], [-20.831, 3.6, 17.686], [-15.288, 5.826, 19.765], [-12.593, 4.792, 19.819], [-9.936, 3.81, 19.784], [-7.364, 2.846, 19.705], [-18.734, 4.276, 19.776], [-16.124, 3.311, 19.765], [-13.509, 2.295, 19.82], [-10.946, 1.374, 19.64], [-19.771, 1.86, 19.703], [-17.016, 0.86, 19.749], [-14.395, -0.16, 19.811], [-14.397, 4.061, 21.8], [-11.764, 3.073, 21.8], [-9.132, 2.085, 21.8], [-13.498, 6.532, 21.8], [-17.928, 2.579, 21.8], [-15.296, 1.591, 21.8], [-12.663, 0.603, 21.8], [-17.029, 5.049, 21.8], [-10.866, 5.544, 21.8], [-16.194, -0.88, 21.8], [-20.56, 3.567, 21.8], [-15.264, 5.791, 23.763], [-12.631, 4.802, 23.763], [-9.999, 3.814, 23.763], [-7.367, 2.826, 23.763], [-18.794, 4.308, 23.763], [-16.162, 3.32, 23.763], [-13.53, 2.332, 23.763], [-10.898, 1.344, 23.763], [-19.693, 1.838, 23.763], [-17.061, 0.85, 23.763], [-14.429, -0.138, 23.763]]}, "structure_relaxed_by_DFT": {"cell_angstrom": [[-6.998, 5.435, 0.0], [-7.961, -5.435, 0.0], [0.0, 0.0, 29.263]], "elements": ["O", "O", "O", "O", "O", "O", "Li", "Li", "Li", "Li", "Ta", "Ta", "Ta", "Ta", "O", "O", "O", "O", "O", "O", "O", "O", "O", "O", "O", "O", "Li", "Li", "Li", "Li", "Ta", "Ta", "Ta", "Ta", "O", "O", "O", "O", "O", "O", "O", "O", "O", "O", "O", "O", "Li", "Li", "Li", "Li", "Ta", "Ta", "Ta", "Ta", "O", "O", "O", "O", "O", "O", "O", "O", "O", "O", "O", "O", "Li", "Li", "Li", "Li", "Ta", "Ta", "Ta", "Ta", "O", "O", "O", "O", "O", "O", "Pt", "Pt", "Pt", "Pt", "Pt", "Pt", "Pt", "Pt", "Pt", "Pt", "Pt", "Pt", "Pt", "Pt", "Pt", "Pt", "Pt", "Pt", "Pt", "Pt", "Pt", "Pt", "Pt", "Pt", "Pt", "Pt", "Pt", "Pt", "Pt", "Pt", "Pt", "Pt", "Pt", "Pt", "Pt", "Pt", "Pt", "Pt", "Pt", "Pt", "Pt", "Pt", "Pt", "Pt"], "positions_angstrom": [[-5.466, 0.146, 5.868], [-12.945, 0.146, 5.868], [-8.052, -0.55, 6.548], [-7.571, 4.885, 6.548], [-7.205, 2.365, 6.185], [-7.687, -3.07, 6.185], [-6.702, -1.518, 5.5], [-6.221, 3.917, 5.5], [-11.514, -0.266, 7.16], [-4.035, -0.266, 7.16], [-8.926, -2.094, 7.436], [-8.445, 3.341, 7.436], [-6.665, 0.72, 7.097], [-7.146, -4.715, 7.097], [-10.702, -1.953, 7.128], [-3.223, -1.953, 7.128], [-13.277, -0.723, 8.332], [-5.798, -0.723, 8.332], [-8.872, -3.904, 8.319], [-8.391, 1.531, 8.319], [-8.604, -1.261, 9.078], [-8.123, 4.174, 9.078], [-5.748, 1.802, 8.541], [-6.229, -3.633, 8.541], [-3.409, 0.478, 9.152], [-10.888, 0.478, 9.152], [-4.297, 3.025, 8.436], [-4.778, -2.41, 8.436], [-7.641, -2.754, 9.97], [-7.16, 2.681, 9.97], [-5.335, 0.293, 9.916], [-12.814, 0.293, 9.916], [-1.669, 0.529, 9.919], [-9.148, 0.529, 9.919], [-7.137, 0.518, 10.551], [-7.619, -4.917, 10.551], [-9.756, -3.256, 10.812], [-9.275, 2.178, 10.812], [-12.425, -1.325, 10.851], [-4.906, -1.358, 10.761], [-4.655, 1.385, 11.481], [-12.144, 1.399, 11.466], [-9.5, -0.511, 11.535], [-2.008, -0.506, 11.52], [-6.881, 3.161, 11.837], [-7.383, -2.246, 11.822], [-7.588, 0.018, 12.414], [-7.156, 5.437, 12.422], [-11.145, -0.055, 12.431], [-3.603, -0.02, 12.478], [-9.318, -2.31, 12.49], [-8.797, 3.12, 12.528], [-5.061, 2.989, 12.408], [-5.525, -2.382, 12.304], [-11.143, -2.086, 13.072], [-3.656, -2.132, 13.018], [-13.368, -0.533, 13.294], [-5.856, -0.518, 13.264], [-9.041, -3.956, 13.421], [-8.484, 1.454, 13.396], [-8.651, -1.22, 14.062], [-8.175, 4.259, 14.03], [-5.366, 2.191, 14.165], [-5.92, -3.146, 14.058], [-3.434, 0.301, 14.409], [-10.956, 0.44, 14.41], [-11.656, -2.371, 15.01], [-10.909, 2.883, 14.893], [-7.461, -2.414, 15.106], [-7.381, 2.824, 15.184], [-5.321, 0.237, 14.874], [-12.878, 0.466, 14.761], [-1.637, 0.533, 15.147], [-9.094, 0.404, 15.118], [-7.128, 0.66, 15.572], [-7.657, -4.368, 15.505], [-10.21, -3.27, 15.841], [-9.289, 2.249, 15.632], [-12.831, -1.013, 15.995], [-5.112, -1.377, 15.804], [-14.345, 3.992, 17.878], [-11.812, 3.07, 17.614], [-9.198, 2.242, 17.667], [-13.356, 6.443, 17.614], [-17.938, 2.663, 17.724], [-14.69, 1.387, 17.604], [-12.172, 0.445, 17.482], [-16.726, 5.007, 17.44], [-10.766, 5.57, 17.779], [-16.235, -0.746, 17.459], [-20.787, 3.56, 17.649], [-15.281, 5.826, 19.7], [-12.589, 4.804, 19.759], [-9.94, 3.811, 19.736], [-7.351, 2.833, 19.645], [-18.73, 4.296, 19.692], [-16.146, 3.31, 19.704], [-13.491, 2.292, 19.767], [-10.926, 1.367, 19.609], [-19.716, 1.864, 19.677], [-16.974, 0.854, 19.69], [-14.38, -0.167, 19.736], [-14.384, 4.061, 21.716], [-11.752, 3.072, 21.716], [-9.119, 2.084, 21.716], [-13.485, 6.531, 21.716], [-17.915, 2.578, 21.716], [-15.282, 1.59, 21.716], [-12.65, 0.602, 21.716], [-17.016, 5.049, 21.716], [-10.853, 5.543, 21.716], [-16.181, -0.88, 21.716], [-20.547, 3.567, 21.716], [-15.25, 5.79, 23.679], [-12.618, 4.802, 23.679], [-9.986, 3.814, 23.679], [-7.354, 2.826, 23.679], [-18.782, 4.308, 23.679], [-16.149, 3.32, 23.679], [-13.517, 2.332, 23.679], [-10.885, 1.343, 23.679], [-19.68, 1.837, 23.679], [-17.048, 0.849, 23.679], [-14.416, -0.139, 23.679]]}, "notes_on_the_results": {"warnings": ["The film lies on a reconstruction that, when bare, is 0.20 J/m² above the other. The work to part assumes that the face has time to rebuild as it's bared, and would be 1.33 J/m² if it hadn't. A film that is laid cold may stay on the lower reconstruction, where it takes 0.64 J/m² to part.", "The face's reconstructions come from short searches, so the film or the bare face may prefer yet another."], "why_null": "work_to_part_by_PET_MAD_J_per_m2 and given_back_as_sides_relax_J_per_m2 weren't calculated for the slabs that give the work to part."}, "run_times": ["search of a film's placings with PET-MAD (124 atoms): 217 s on 16 vCPUs (AMD EPYC).", "r²SCAN+rVV10 relaxation of a slab, 5 runs (44 to 124 atoms): 47 to 662 s each on 16 vCPUs (AMD EPYC, Intel Xeon).", "r²SCAN+rVV10 single point of a bare slab, 2 runs (80 atoms): 104 to 121 s each on 16 vCPUs (Intel Xeon).", "r²SCAN+rVV10 single point of a bare film in the DFT code, 2 runs (44 atoms): 119 to 136 s each on 16 vCPUs (Intel Xeon).", "r²SCAN+rVV10 single point of a joined cell, 2 runs (124 atoms): 150 to 361 s each on 16 vCPUs (AMD EPYC, Intel Xeon).", "r²SCAN+rVV10 single point of a crystal (10 atoms): 6 s on 16 vCPUs (Intel Xeon).", "HSE06 single point of a crystal (10 atoms): 11 s on 16 vCPUs (AMD EPYC).", "search of a film's placings with PET-MAD (124 atoms): 215 s on 16 vCPUs (AMD EPYC).", "r²SCAN+rVV10 relaxation of a joined cell (124 atoms): 356 s on 16 vCPUs (Intel Xeon).", "r²SCAN+rVV10 relaxation of a bare slab, 2 runs (80 atoms): 319 to 1,497 s each on 16 vCPUs (Intel Xeon).", "r²SCAN+rVV10 relaxation of a bare film in the DFT code, 2 runs (44 atoms): 236 to 1,701 s each on 16 vCPUs (Intel Xeon)."]}